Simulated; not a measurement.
{"formula": "LaNi2Al", "space_group": "P6_3/mmc", "property": "orbital make-up of the electronic states", "method": {"name": "r²SCAN, with Löwdin's projections of the states", "program": "our DFT code", "known_error": "In our tests on 61 crystals, our DFT code and VASP agreed within 0.05 eV on a centre and 1 point on a share nine times in ten, but another choice of orbitals often changes a share by 10 to 60% of itself, and typically moves a centre by 0.1 eV, or by 0.3 for an early metal's d and 0.7 for a metal's p."}, "notes": ["Our DFT code projects the states on free atoms' orbitals, made orthogonal by Löwdin's method, and our own script averages over energy, so counts and shares are approximate.", "A shell's centre is the mean energy of the middle 80% of its filled states, over all its element's atoms, and its marks are the means around their 10% and 90% points. Its count includes its share of the bonds, so a formally empty shell has one too.", "Energies are from the Fermi level, and states are counted down to −12 eV, or −17 for La 5d and Al 3p. A shell may have gaps between its marks, so its centre is a mean and needn't be a level. Weight in a distant band can pull a mark far out, and the centre too.", "Densities of states are of both spins, and are converged to about 5%, except beside narrow peaks and in dips. Those at the Fermi level are averaged over about 0.1 eV, so beside a steep edge they take in its tail.", "The rest of the states lies in shells that aren't named, such as most elements' outer s, or in no orbital, as between the atoms. Most metals' empty p shells aren't projected on, so their neighbours' counts and shares take in part of that weight.", "The d shell of La is wide enough to take in part of the neighbours' states, so its weight in the filled states and at the Fermi level can be too high.", "The f shell of La is empty in the free atom, so its count is mixed in from other states, and its weight in the filled states and at the Fermi level depends much on the projection."], "values": {"filled_shells": {"La 5d": {"electrons_per_atom": 2.2, "centre_eV": -2.42, "lower_mark_eV": -5.6, "upper_mark_eV": -0.4}, "La 4f": {"electrons_per_atom": 0.2, "centre_eV": -1.76, "lower_mark_eV": -3.6, "upper_mark_eV": -0.3}, "Ni 3d": {"electrons_per_atom": 8.9, "centre_eV": -1.93, "lower_mark_eV": -3.2, "upper_mark_eV": -1.0}, "Al 3p": {"electrons_per_atom": 2.4, "centre_eV": -2.79, "lower_mark_eV": -5.1, "upper_mark_eV": -0.6}}, "states_at_the_fermi_level_per_eV_per_atom": 0.71, "mean_states_per_eV_per_atom_in_ranges_from_the_fermi_level": {"−1.5 to 0 eV": 1.33, "−0.3 to 0 eV": 0.57, "0 to 0.3 eV": 0.79, "0 to 1.5 eV": 0.69}, "shares_at_the_fermi_level_percent": {"Ni 3d": 33, "La 5d": 26, "Al 3p": 21, "La 4f": 3, "the rest": 17}, "states_at_the_fermi_level_per_eV_per_atom_of_its_element": {"La 5d": 0.74, "La 4f": 0.094, "Ni 3d": 0.47, "Al 3p": 0.59}}, "structure": {"cell": {"a": 4.201, "c": 9.67}, "sites": [["La", "2c", "1/3", "2/3", 0.25], ["Ni", "4f", "1/3", "2/3", 0.5413], ["Al", "2a", 0, 0, 0]], "relaxed_in": "r²SCAN", "starting_structure": "a calculated one from the Open Quantum Materials Database"}, "ground_state": {"method": "r²SCAN", "program": "our DFT code", "energy_above_hull_meV_per_atom": 6, "magnetic_order": "none"}, "notes_on_the_results": {"notes": ["Within 1.5 eV of the Fermi level the density of states, per eV and atom and averaged over about 0.1 eV, is highest (3.58) at −1.20 eV. It stays above half of that from −1.43 to −1.02 eV. Within 1.5 eV of the Fermi level it is lowest (0.28) at +1.25 eV.", "The remaining notes are on the crystal's structure and ground state.", "The crystal lies 6 meV per atom above another structure of this formula, one from Alexandria in space group R-3m."]}, "run_times": {"this_property": ["Our DFT code, r²SCAN single point with density of states (8 atoms, 400 k-points, 2,268-point k-mesh for the density of states): 34 s on 4 vCPUs (AMD EPYC)."]}}